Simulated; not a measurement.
{"series": "Guests put into the same voids of amorphous Ta₃₉Al₁₄N₄₇, in which only the guest changes", "guest": "In", "host": "amorphous Ta₃₉Al₁₄N₄₇", "what": "One extra In atom, put in turn into each cell's roomiest void and the roomiest that lies 4.5 Å or more from that, and the lowest way that was found out of the place in which it comes to rest. That can be the site of a host atom, which it has pushed away. These are single hops, often uphill or with neighbours moving too, and not a path across the film.", "method": "Plane-wave PAW DFT in our DFT code, in neutral cells at the host's own lattice, with a Gaussian smearing of 0.1 eV and no vibrational terms. r²SCAN relaxed the atoms to about 0.025 eV/Å, and ran climbing-image elastic bands to 0.06, at the one k-point (¼, ¼, ¼) and without the program's default test that a top has only one unstable direction. Its energies are single points with a search for lower electronic states, on a shifted 2×2×2 mesh, with a smooth cutoff centred on 510 eV, and are extrapolated to no smearing. PBEsol and RPBE have the same structures, scaled to the host's volume in that functional, with no relaxation or search of their own, so a very low barrier can come out negative. They start from r²SCAN's state, or for a foreign guest from V to Ni afresh, with a moment on it.", "search": "The learned potential PET-MAD-S 1.6 let the guest fall, up to six times, to any lower state that it found within 2 Å or behind a barrier under 0.3 eV. It then pulled it in up to 16 directions until it rested in a well 2 Å or more away, and relaxed up to six of those paths. r²SCAN ran up to four of the lowest. From r²SCAN's start, another learned potential then made bands to up to 32 points around the guest, and r²SCAN ran up to three of the lowest. Where r²SCAN met a lower start, both searches proposed again from there, for up to six rounds in all. r²SCAN's lowest band from the last start that moves the guest 1.8 Å or more is given, with any that ends in a well preferred.", "definitions": "The solution energy is the cell's with the guest, less the host's and that of an atom of the guest's element. Where the host relaxed to a lower state once the guest was taken out, that state is the reference (host_settled_by_eV). The barrier is the path's top over its start, and the top over the element is the sum of those two. Any settling of the glass along the path counts in its top and end. An element's reference is its crystal, relaxed in each functional: body-centred tetragonal In. A rate is (kT/h) exp(−barrier/kT), with that prefactor assumed, for a guest that is already at the start. It ignores the hop back, and so is no rate of diffusion. Neighbours lie within 0.45 Å of the sum of the two covalent radii. Charges and volumes are Bader's, and are null where the program warned of unstable basins at or beside the guest, and for Be, whose charges proved erratic. Moments are Hirshfeld's, and in a host that is otherwise no magnet a small one on the cell alone may be an artefact. atoms_near lists those within 3.6 Å of the guest, by their x, y and z from it in Å. band is at the one k-point, and gives each image's distance of the guest from its start in Å, and its energy in eV. Of the other bands, an unfinished one was usually stopped as too high, so its top is no saddle, and one to no well ends under 0.05 eV below its top. band's_warnings are the program's own codes. estimated_change_at_a_relaxed_volume_eV comes from the pressures and the bulk modulus, and isn't included in any value.", "lab_check": "This missed its check. It rests on three loose measurements of Cu's activation energy, with a mark of 25% on average. The last probably includes the energy of solution, and our mean top over the element is 58% under it. We found no value that we could use for amorphous Ta–N, Ta–Si–N, Ti–Si–N, W–N or a carbide. In 32 scored cases in metallic glasses the same barrier was on average 53% off, and too low in all. So these single hops' barriers and rates shouldn't be taken for those of long-range diffusion. No solution energy was checked.", "known_errors": "Sites differ, so in nitrides and carbides a case's mean solution energy has a standard error of about 0.24 eV (34% of its typical size), and its mean barrier one of 0.23 eV (18%). In other hosts those are 0.16 eV (26%) and 0.18 eV (16%). A missed path leaves a barrier too high, and a missed site leaves a solution energy too high and usually its barrier too low. A settling of the glass that no run exposed counts as binding, and leaves a solution energy too low. The later rounds of the search lowered the first round's top by over 0.1 eV in 161 of 791 voids. In 5% of hops the motion across the top is chiefly the host's, so the barrier of the guest's own step may differ. In 15 cases, a search twice as hard from another seed moved 90 solution energies by a mean of 0.24 eV (31% of their mean size): 22 down and 14 up by over 0.1 eV, and at worst by 2.0. It moved 88 barriers by a mean of 0.29 eV (22% of their mean size): 22 down and 24 up by over 0.1 eV, and at worst by 2.5. It moved those 15 cases' mean barriers by a mean of 0.16 eV (12% of their mean size). Going from the one k-point to the mesh moved 1309 barriers of voids and vacancies by a mean of 0.05 eV (5% of their mean size), and a 3×3×3 mesh then moved 16 voids' barriers by a mean of 0.02 eV (1% of their mean size). VASP's r²SCAN, on the same structures, differed from 23 barriers by a mean of 0.005 eV (0.5% of their mean size). The test of a top's order left 13 voids' barriers unchanged, 12 of them in metallic glasses. Three more, in trial cells of nitrides, gave no comparison, as the repeat found a lower start. No larger cell was tried.", "the_host": {"cells": "3 periodic cells with no surface, chosen from four or five for a low energy and no strong Bragg peak, though so small a cell can be partly ordered or demixed. Learned potentials quenched them from the melt (NEP89, under 1 GPa, at about 500 and 600 K/ps; PET-MAD-S 1.6 at about 200 K/ps), with springs to keep hot anions from pairing. The learned PET-MAD-S 1.6 annealed each briefly and kept whichever of 430 or more local disturbances, swaps of unlike atoms among them, lowered it, and r²SCAN relaxed it to about zero stress. Such a glass can still settle further, and a deposited film can be more porous, less pure or crystalline.", "atoms_in_a_cell": {"Al": 16, "N": 52, "Ta": 44}, "in_r²SCAN_without_spin": {"density_g_cm3": 11.05, "one_cell's_rough_bulk_modulus_GPa": 220, "states_at_the_Fermi_level_per_eV_and_atom": 0.23}}, "over_the_voids": {"solution_energy_eV": {"count": 6, "mean": {"r²SCAN": 2.88, "PBEsol": 2.43, "RPBE": 2.92}, "r²SCAN's_range": [0.96, 4.41], "r²SCAN's_standard_error": 0.47, "methods'_agreement_beyond_0.05_eV": {"on_each_member's_sign": {"agree": 6, "disagree": 0}, "on_each_pair's_order": {"agree": 15, "disagree": 0}}}, "barrier_eV": {"count": 6, "mean": {"r²SCAN": 1.88, "PBEsol": 1.9, "RPBE": 1.71}, "r²SCAN's_range": [0.41], "r²SCAN's_standard_error": 0.46, "methods'_agreement_beyond_0.05_eV": {"on_each_member's_sign": {"agree": 6, "disagree": 0}, "on_each_pair's_order": {"agree": 15, "disagree": 0}}}, "top_over_the_element_eV": {"count": 6, "mean": {"r²SCAN": 4.77, "PBEsol": 4.33, "RPBE": 4.63}, "r²SCAN's_range": [4.15, 6.29], "r²SCAN's_standard_error": 0.32, "methods'_agreement_beyond_0.05_eV": {"on_each_member's_sign": {"agree": 6, "disagree": 0}, "on_each_pair's_order": {"agree": 13, "disagree": 1, "too_close_to_tell": 1}}}}, "voids": [{"cell": 1, "solution_energy_eV": {"r²SCAN": 4.41, "PBEsol": 3.96, "RPBE": 4.5}, "barrier_eV": {"r²SCAN": 0.41, "PBEsol": 0.47, "RPBE": 0.31}, "top_over_the_element_eV": {"r²SCAN": 4.82, "PBEsol": 4.44, "RPBE": 4.81}, "end_over_start_eV": {"r²SCAN": -0.1, "PBEsol": 0.2, "RPBE": -0.2}, "log10_of_the_hop's_rate_per_s": {"100 °C": {"r²SCAN": 7.4, "PBEsol": 6.5, "RPBE": 8.7, "spread": 2.2}, "400 °C": {"r²SCAN": 10.1, "PBEsol": 9.6, "RPBE": 10.8, "spread": 1.2}}, "in_r²SCAN": {"start's_distance_from_the_void_Å": 1.1, "at_the_start": {"neighbours": {"Al": {"count": 1, "shortest_Å": 2.84, "mean_Å": 2.84}, "N": {"count": 2, "shortest_Å": 2.23, "mean_Å": 2.26}, "Ta": {"count": 7, "shortest_Å": 2.75, "mean_Å": 3.02}}, "charge_e": 0.32, "volume_Å³": 17.5, "moment_μB": 0.0}, "host_atoms_displaced_over_1_Å_at_the_start": {"N": 1}, "rise_in_the_cell's_pressure_on_insertion_GPa": 1.7, "estimated_change_at_a_relaxed_volume_eV": {"solution_energy": -0.05, "barrier": -0.04}, "at_the_top": {"neighbours": {"Al": {"count": 1, "shortest_Å": 2.71, "mean_Å": 2.71}, "N": {"count": 2, "shortest_Å": 2.28, "mean_Å": 2.42}, "Ta": {"count": 7, "shortest_Å": 2.79, "mean_Å": 3.05}}, "charge_e": 0.17, "volume_Å³": 18.7, "moment_μB": 0.0}, "moving_most_across_the_top": "Ta, 2.8 Å from the guest", "at_the_end": {"neighbours": {"N": {"count": 2, "shortest_Å": 2.2, "mean_Å": 2.25}, "Ta": {"count": 8, "shortest_Å": 2.8, "mean_Å": 3.05}}, "charge_e": 0.39, "volume_Å³": 18.6, "moment_μB": 0.0}, "jump_Å": 2.65, "neighbours_left_behind": 7, "other_atoms_that_moved_over_1_Å": ["Ta 2.1"], "band": [[0.0, 0.0], [0.2, -0.05], [0.2, 0.15], [0.5, 0.4], [0.8, 0.29], [1.1, 0.21], [1.4, 0.35], [1.6, 0.27], [2.1, -0.04], [2.6, -0.21]], "band's_warnings": ["neb_end_point"], "other_bands'_tops_eV": ["0.43", "3.96 (unfinished)", "4.39 (unfinished)"], "moved_with_spin": false, "rise_in_the_cell's_pressure_from_start_to_top_GPa": 0.56}}, {"cell": 1, "solution_energy_eV": {"r²SCAN": 3.61, "PBEsol": 2.95, "RPBE": 3.44}, "barrier_eV": {"r²SCAN": 2.68, "PBEsol": 2.96, "RPBE": 2.42}, "top_over_the_element_eV": {"r²SCAN": 6.29, "PBEsol": 5.91, "RPBE": 5.86}, "end_over_start_eV": {"r²SCAN": 1.83, "PBEsol": 2.21, "RPBE": 1.66}, "log10_of_the_hop's_rate_per_s": {"100 °C": {"r²SCAN": -23.3, "PBEsol": -27.1, "RPBE": -19.8, "spread": 7.3}, "400 °C": {"r²SCAN": -6.9, "PBEsol": -9.0, "RPBE": -5.0, "spread": 4.0}}, "in_r²SCAN": {"start's_distance_from_the_void_Å": 2.5, "at_the_start": {"neighbours": {"Al": {"count": 4, "shortest_Å": 2.65, "mean_Å": 2.8}, "N": {"count": 2, "shortest_Å": 2.37, "mean_Å": 2.44}, "Ta": {"count": 3, "shortest_Å": 2.83, "mean_Å": 3.12}}, "charge_e": 0.35, "volume_Å³": 19.4, "moment_μB": 0.0}, "host_atoms_displaced_over_1_Å_at_the_start": {"Al": 1, "N": 3, "Ta": 1}, "rise_in_the_cell's_pressure_on_insertion_GPa": 2.99, "estimated_change_at_a_relaxed_volume_eV": {"solution_energy": -0.16, "barrier": -0.44}, "at_the_top": {"neighbours": {"Al": {"count": 2, "shortest_Å": 2.47, "mean_Å": 2.73}, "N": {"count": 2, "shortest_Å": 2.09, "mean_Å": 2.15}, "Ta": {"count": 4, "shortest_Å": 2.55, "mean_Å": 3.04}}, "charge_e": -0.15, "volume_Å³": 21.9, "moment_μB": 0.0}, "moving_most_across_the_top": "the guest", "at_the_end": {"neighbours": {"Al": {"count": 2, "shortest_Å": 2.47, "mean_Å": 2.68}, "N": {"count": 2, "shortest_Å": 2.14, "mean_Å": 2.2}, "Ta": {"count": 7, "shortest_Å": 2.7, "mean_Å": 3.04}}, "charge_e": -0.25, "volume_Å³": 20.0, "moment_μB": 0.0}, "jump_Å": 3.03, "neighbours_left_behind": 6, "other_atoms_that_moved_over_1_Å": ["N 1.8", "Ta 1.4", "N 1.2", "N 1.1", "Al 1.0"], "band": [[0.0, 0.0], [0.0, 0.61], [0.1, 0.53], [0.3, 0.95], [0.3, 1.21], [0.6, 2.0], [1.3, 2.44], [1.8, 2.62], [2.5, 2.2], [2.9, 1.92], [3.0, 1.81]], "other_bands'_tops_eV": ["3.08", "3.88 (unfinished)", "3.88 (unfinished)", "5.25 (unfinished)", "5.72 (unfinished)"], "moved_with_spin": false, "rise_in_the_cell's_pressure_from_start_to_top_GPa": 2.7}}, {"cell": 2, "solution_energy_eV": {"r²SCAN": 0.96, "PBEsol": 1.07, "RPBE": 1.16}, "barrier_eV": {"PBEsol": 3.27, "RPBE": 3.38}, "top_over_the_element_eV": {"r²SCAN": 4.57, "PBEsol": 4.34, "RPBE": 4.54}, "end_over_start_eV": {"PBEsol": 0.17, "RPBE": 0.26}, "log10_of_the_hop's_rate_per_s": {"100 °C": {"r²SCAN": -35.8, "PBEsol": -31.3, "RPBE": -32.8, "spread": 4.5}, "400 °C": {"r²SCAN": -13.9, "PBEsol": -11.3, "RPBE": -12.2, "spread": 2.6}}, "in_r²SCAN": {"start's_distance_from_the_void_Å": 2.8, "at_the_start": {"neighbours": {"Al": {"count": 1, "shortest_Å": 2.5, "mean_Å": 2.5}, "N": {"count": 1, "shortest_Å": 2.27, "mean_Å": 2.27}, "Ta": {"count": 7, "shortest_Å": 2.79, "mean_Å": 3.0}}, "charge_e": -0.43, "volume_Å³": 22.4, "moment_μB": 0.0}, "host_atoms_displaced_over_1_Å_at_the_start": {"N": 6, "Ta": 2}, "rise_in_the_cell's_pressure_on_insertion_GPa": 3.41, "estimated_change_at_a_relaxed_volume_eV": {"solution_energy": -0.17, "barrier": -0.03}, "at_the_top": {"neighbours": {"Al": {"count": 1, "shortest_Å": 2.63, "mean_Å": 2.63}, "N": {"count": 1, "shortest_Å": 2.41, "mean_Å": 2.41}, "Ta": {"count": 7, "shortest_Å": 2.78, "mean_Å": 3.1}}, "charge_e": 0.27, "volume_Å³": 19.3, "moment_μB": 0.0}, "moving_most_across_the_top": "Al, 2.6 Å from the guest", "at_the_end": {"neighbours": {"Al": {"count": 1, "shortest_Å": 2.54, "mean_Å": 2.54}, "Ta": {"count": 9, "shortest_Å": 2.72, "mean_Å": 2.96}}, "charge_e": -1.07, "volume_Å³": 22.4, "moment_μB": 0.0}, "jump_Å": 2.26, "neighbours_left_behind": 3, "other_atoms_that_moved_over_1_Å": ["Al 2.8"], "band": [[0.0, 0.0], [0.4, 0.23], [1.3, 1.09], [2.1, 2.19], [2.2, 3.25], [1.7, 3.69], [1.0, 3.04], [1.1, 1.22], [1.8, 0.49], [2.2, 0.29], [2.3, 0.26]], "other_bands'_tops_eV": ["3.20 (to no well)"], "proposed_paths_that_gave_no_band": 1, "moved_with_spin": false, "rise_in_the_cell's_pressure_from_start_to_top_GPa": 0.25}}, {"cell": 2, "solution_energy_eV": {"r²SCAN": 2.95, "PBEsol": 2.61, "RPBE": 2.98}, "barrier_eV": {"r²SCAN": 1.2, "PBEsol": 1.21, "RPBE": 1.14}, "top_over_the_element_eV": {"r²SCAN": 4.15, "PBEsol": 3.82, "RPBE": 4.12}, "end_over_start_eV": {"r²SCAN": 1.04, "PBEsol": 1.1, "RPBE": 1.08}, "log10_of_the_hop's_rate_per_s": {"100 °C": {"r²SCAN": -3.3, "PBEsol": -3.4, "RPBE": -2.5, "spread": 0.9}, "400 °C": {"r²SCAN": 4.1, "PBEsol": 4.1, "RPBE": 4.6, "spread": 0.5}}, "in_r²SCAN": {"start's_distance_from_the_void_Å": 2.6, "at_the_start": {"neighbours": {"Al": {"count": 2, "shortest_Å": 2.63, "mean_Å": 2.76}, "N": {"count": 2, "shortest_Å": 2.21, "mean_Å": 2.31}, "Ta": {"count": 6, "shortest_Å": 2.72, "mean_Å": 2.96}}, "charge_e": 0.61, "volume_Å³": 16.0, "moment_μB": 0.0, "atoms_near": "N -1.83 0.00 -1.25; N 1.58 -1.30 1.25; N 0.14 2.14 -1.45; N -1.41 -1.25 1.84; Al 0.31 -0.62 2.54; N 1.05 1.14 2.23; Ta 0.15 2.61 0.73; Ta 2.10 -1.57 -0.93; Ta 2.18 1.43 -1.23; Ta -0.29 -0.68 -2.79; N 0.31 -2.50 -1.41; Al -2.75 -0.83 0.31; Ta -1.88 2.09 -1.58; Ta 2.94 0.51 1.37; Al -1.50 -2.83 -1.58"}, "host_atoms_displaced_over_1_Å_at_the_start": {}, "rise_in_the_cell's_pressure_on_insertion_GPa": 2.22, "estimated_change_at_a_relaxed_volume_eV": {"solution_energy": -0.06, "barrier": 0.0}, "at_the_top": {"neighbours": {"Al": {"count": 2, "shortest_Å": 2.59, "mean_Å": 2.61}, "N": {"count": 3, "shortest_Å": 2.19, "mean_Å": 2.35}, "Ta": {"count": 3, "shortest_Å": 2.61, "mean_Å": 3.05}}, "charge_e": null, "moment_μB": 0.0, "atoms_near": "N -0.18 -1.92 1.04; N -0.75 -0.58 -2.17; N 2.13 0.43 1.20; Al -1.87 -1.57 -0.88; Ta 1.27 2.25 -0.38; Al 1.60 -1.39 1.56; N -2.79 -0.07 -0.05; N -1.08 2.57 -0.91; N 1.24 1.43 -2.48; Ta -0.80 1.53 -2.61; N 0.49 2.62 1.66; N -0.94 -0.13 3.03; Al -2.67 1.79 -0.26; Ta -2.73 -0.02 2.05; N 2.81 -1.98 0.27"}, "moving_most_across_the_top": "the guest", "at_the_end": {"neighbours": {"Al": {"count": 3, "shortest_Å": 2.72, "mean_Å": 2.83}, "N": {"count": 5, "shortest_Å": 2.29, "mean_Å": 2.43}, "Ta": {"count": 4, "shortest_Å": 2.63, "mean_Å": 3.05}}, "charge_e": null, "moment_μB": 0.0}, "jump_Å": 2.38, "neighbours_left_behind": 6, "other_atoms_that_moved_over_1_Å": [], "band": [[0.0, 0.0], [0.3, 0.23], [0.9, 1.02], [1.6, 1.24], [1.9, 1.21], [2.2, 1.13], [2.4, 1.09]], "other_bands'_tops_eV": ["1.24", "1.59 (unfinished)", "1.73 (unfinished)", "2.79 (unfinished)"], "moved_with_spin": false, "rise_in_the_cell's_pressure_from_start_to_top_GPa": -0.02}}, {"cell": 3, "solution_energy_eV": {"r²SCAN": 2.6, "PBEsol": 1.94, "RPBE": 2.69}, "barrier_eV": {"r²SCAN": 1.86, "PBEsol": 1.96, "RPBE": 1.55}, "top_over_the_element_eV": {"r²SCAN": 4.47, "PBEsol": 3.9, "RPBE": 4.24}, "end_over_start_eV": {"r²SCAN": 1.51, "PBEsol": 1.78, "RPBE": 1.36}, "log10_of_the_hop's_rate_per_s": {"100 °C": {"r²SCAN": -12.3, "PBEsol": -13.6, "RPBE": -8.1, "spread": 5.5}, "400 °C": {"r²SCAN": -0.8, "PBEsol": -1.5, "RPBE": 1.5, "spread": 3.0}}, "in_r²SCAN": {"start's_distance_from_the_void_Å": 0.6, "at_the_start": {"neighbours": {"Al": {"count": 1, "shortest_Å": 2.63, "mean_Å": 2.63}, "N": {"count": 2, "shortest_Å": 2.5, "mean_Å": 2.5}, "Ta": {"count": 8, "shortest_Å": 2.81, "mean_Å": 3.11}}, "charge_e": -0.08, "volume_Å³": 20.2, "moment_μB": 0.0}, "host_atoms_displaced_over_1_Å_at_the_start": {"N": 1}, "rise_in_the_cell's_pressure_on_insertion_GPa": 1.63, "estimated_change_at_a_relaxed_volume_eV": {"solution_energy": -0.05, "barrier": -0.13}, "at_the_top": {"neighbours": {"Al": {"count": 1, "shortest_Å": 2.47, "mean_Å": 2.47}, "N": {"count": 2, "shortest_Å": 2.25, "mean_Å": 2.32}, "Ta": {"count": 7, "shortest_Å": 2.62, "mean_Å": 3.12}}, "charge_e": null, "moment_μB": 0.0, "atoms_near": "N -0.96 -2.02 -0.23; N -1.46 0.41 -1.85; Al -1.75 0.33 1.70; Ta 2.52 0.72 -0.07; Ta -0.50 -1.49 -2.36; Ta 0.31 1.35 -2.66; N 2.21 0.39 2.12; Ta 2.33 -2.17 -0.56; N -3.08 -0.62 0.77; Ta 0.92 1.90 2.48; N -0.11 3.02 -1.33; Ta -3.15 -0.60 -1.20; N 2.09 -2.26 1.55; Ta 1.56 3.09 -0.19; N -0.51 -2.36 2.60; Ta 1.11 -1.13 3.20"}, "moving_most_across_the_top": "N, 2.2 Å from the guest", "at_the_end": {"neighbours": {"Al": {"count": 1, "shortest_Å": 2.5, "mean_Å": 2.5}, "N": {"count": 1, "shortest_Å": 2.21, "mean_Å": 2.21}, "Ta": {"count": 8, "shortest_Å": 2.66, "mean_Å": 3.18}}, "charge_e": -0.18, "volume_Å³": 21.2, "moment_μB": 0.0}, "jump_Å": 2.35, "neighbours_left_behind": 7, "other_atoms_that_moved_over_1_Å": ["Al 1.9", "N 1.5", "N 1.1"], "band": [[0.0, 0.0], [0.2, 0.64], [0.8, 0.98], [1.7, 0.92], [1.8, 1.41], [1.9, 1.84], [2.4, 1.44]], "other_bands'_tops_eV": ["2.13 (to no well)", "2.14 (unfinished)"], "proposed_paths_that_gave_no_band": 1, "moved_with_spin": false, "rise_in_the_cell's_pressure_from_start_to_top_GPa": 1.44}}, {"cell": 3, "doubts": ["Some of these results are doubtful; see the notes after them."], "barrier_eV": {"PBEsol": 1.56, "RPBE": 1.45}, "end_over_start_eV": {"PBEsol": 1.37, "RPBE": 1.08}, "log10_of_the_hop's_rate_per_s": {"100 °C": {"r²SCAN": -7.9, "PBEsol": -8.1, "RPBE": -6.7, "spread": 1.4}, "400 °C": {"r²SCAN": 1.6, "PBEsol": 1.5, "RPBE": 2.3, "spread": 0.8}}, "in_r²SCAN": {"start's_distance_from_the_void_Å": 0.3, "at_the_start": {"neighbours": {"Al": {"count": 2, "shortest_Å": 2.77, "mean_Å": 2.85}, "N": {"count": 2, "shortest_Å": 2.34, "mean_Å": 2.34}, "Ta": {"count": 7, "shortest_Å": 2.81, "mean_Å": 3.08}}, "charge_e": null, "moment_μB": 0.0}, "host_atoms_displaced_over_1_Å_at_the_start": {"N": 1}, "rise_in_the_cell's_pressure_on_insertion_GPa": 1.8, "estimated_change_at_a_relaxed_volume_eV": {"solution_energy": -0.06, "barrier": -0.01}, "at_the_top": {"neighbours": {"Al": {"count": 1, "shortest_Å": 2.82, "mean_Å": 2.82}, "N": {"count": 2, "shortest_Å": 2.24, "mean_Å": 2.39}, "Ta": {"count": 6, "shortest_Å": 2.78, "mean_Å": 2.98}}, "charge_e": 0.13, "volume_Å³": 19.6, "moment_μB": 0.0}, "moving_most_across_the_top": "N, 3.9 Å from the guest", "at_the_end": {"neighbours": {"Al": {"count": 1, "shortest_Å": 2.65, "mean_Å": 2.65}, "N": {"count": 1, "shortest_Å": 2.44, "mean_Å": 2.44}, "Ta": {"count": 5, "shortest_Å": 2.69, "mean_Å": 2.96}}, "charge_e": -0.07, "volume_Å³": 22.1, "moment_μB": 0.0}, "jump_Å": 3.12, "neighbours_left_behind": 7, "other_atoms_that_moved_over_1_Å": ["N 2.2"], "band": [[0.0, 0.0], [0.1, 0.36], [0.2, 1.64], [0.7, 1.22], [1.4, 1.3], [2.4, 1.47], [3.1, 1.16]], "band's_warnings": ["neb_end_point"], "other_bands'_tops_eV": ["1.86", "2.46 (to no well)", "1.84 (unfinished)", "4.10 (unfinished)", "4.72 (unfinished)"], "moved_with_spin": false, "rise_in_the_cell's_pressure_from_start_to_top_GPa": 0.14}, "notes_on_the_results": {"doubts": ["The motion across the top is chiefly that of other atoms, so the barrier of the hopping atom's own step may differ."]}}], "run_times": ["a search for paths on the learned potential PET-MAD-S 1.6 (113 atoms): 4,171 s on 16 vCPUs (Intel Xeon).", "r²SCAN relaxations and elastic bands in our DFT code, for a guest in a void, 14 runs (113 atoms): 21 to 241 s each on one H100.", "searches for saddles and their ends with a learned potential, and not DFT, 7 runs (113 atoms): 17 to 177 s each on one shared H100.", "searches for lower electronic states, and single points in r²SCAN, PBEsol and RPBE, in our DFT code, 6 runs (113 atoms): 110 to 141 s each on one H100.", "a search for paths on the learned potential PET-MAD-S 1.6 (113 atoms): 1,938 s on 4 vCPUs (AMD EPYC).", "r²SCAN relaxation of an element's crystal in our DFT code (1 atoms): 19 s on 8 vCPUs (AMD EPYC).", "PBEsol relaxation of an element's crystal in our DFT code (1 atoms): 16 s on 8 vCPUs (AMD EPYC).", "RPBE relaxation of an element's crystal in our DFT code (1 atoms): 20 s on 8 vCPUs (AMD EPYC).", "searches for lower electronic states, and single points in r²SCAN, PBEsol and RPBE, in our DFT code, 3 runs (112 atoms): 40 to 44 s each on one H200."]}